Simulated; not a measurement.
{"formula": "Hf2SeS3", "space_group": "P-3m1", "property": "Seebeck coefficient against doping and temperature", "of": {"carriers": "electrons"}, "method": {"name": "Boltzmann equation at a constant relaxation time, on r²SCAN's bands with spin–orbit coupling and without rVV10", "program": "The DFT code and BoltzTraP2 26.3.1", "known_error": "In our only tests with gaps over 1 eV in r²SCAN, on three oxides and TiCoSb, whose gaps reach 2.2 eV, it fell short of all 14 measured coefficients, typically by a third."}, "notes": ["BoltzTraP2 interpolated the bands from 133 k-points that symmetry leaves distinct, and misses further points near the edges by about 2 meV.", "Each mass is that of one parabolic band with as many electrons and the same conductivity or Seebeck coefficient. Those are of the electrons alone, and count the undoped crystal's own among them.", "The values without an axis are for grains of all orientations side by side.", "While one sign of carrier conducts, the coefficient depends on how the relaxation time changes with energy, and not on its length. The second set of values has scattering in proportion to the density of states, which in doped crystals missed measurements by more, nearly always falling short, and sometimes had the wrong sign.", "Doping only moves the Fermi level in the static crystal's bands, which is crude at 10²¹ per cm³. Phonon drag and polarons are left out, and whether the crystal can be so doped or so heated isn't calculated."], "caution": "Some of these results are doubtful; see the notes after them.", "structure": {"cell": {"a": 7.316, "c": 5.995}, "sites": [["Hf", "1a", 0, 0, 0], ["Hf", "3e", 0.5, 0, 0], ["Se", "2d", "1/3", "2/3", 0.2693], ["S", "6i", 0.1669, 0.8331, 0.7631]], "relaxed_in": "r²SCAN+rVV10", "starting_structure": "a calculated one from the Alexandria database"}, "values": {"net_doping_per_cm3": [1e+18, 1e+19, 1e+20, 1e+21], "seebeck_coefficient_microvolt_per_K": {"300 K": [-431, -240, -100, -75], "600 K": [-576, -381, -218, -132], "900 K": [-558, -491, -310, -170]}, "seebeck_coefficient_with_scattering_by_density_of_states_microvolt_per_K": {"300 K": [-365, -176, -30, -28], "600 K": [-465, -269, -95, -53], "900 K": [-489, -347, -165, -82]}, "seebeck_coefficient_by_axis_microvolt_per_K": {"a": {"300 K": [-433, -242, -102, -77], "600 K": [-581, -387, -224, -135], "900 K": [-610, -499, -317, -173]}, "c": {"300 K": [-420, -228, -81, -36], "600 K": [-530, -335, -163, -63], "900 K": [-144, -405, -228, -89]}}, "conductivity_over_relaxation_time_1e18_per_ohm_m_s": {"300 K": [0.046, 0.45, 3.7, 27], "600 K": [0.037, 0.36, 3.3, 28], "900 K": [0.038, 0.32, 3.1, 28]}, "conductivity_over_relaxation_time_by_axis_1e18_per_ohm_m_s": {"a": {"300 K": [0.06, 0.59, 4.9, 38], "600 K": [0.049, 0.48, 4.5, 40], "900 K": [0.05, 0.44, 4.3, 41]}, "c": {"300 K": [0.019, 0.18, 1.3, 4.9], "600 K": [0.012, 0.12, 0.96, 4.3], "900 K": [0.012, 0.079, 0.69, 3.8]}}, "undoped_seebeck_coefficient_microvolt_per_K": {"600 K": 31, "900 K": 32}, "undoped_seebeck_coefficient_with_scattering_by_density_of_states_microvolt_per_K": {"600 K": -496, "900 K": -215}, "undoped_seebeck_coefficient_by_axis_microvolt_per_K": {"a": {"600 K": -259, "900 K": -157}, "c": {"600 K": 694, "900 K": 551}}, "undoped_conductivity_over_relaxation_time_1e18_per_ohm_m_s": {"600 K": 0.00039, "900 K": 0.02}, "undoped_conductivity_over_relaxation_time_by_axis_1e18_per_ohm_m_s": {"a": {"600 K": 0.00041, "900 K": 0.022}, "c": {"600 K": 0.00036, "900 K": 0.016}}, "undoped_carriers_of_each_sign_per_cm3": {"600 K": 5400000000000000.0, "900 K": 3e+17}, "fermi_level_above_the_conduction_band_bottom_eV": {"300 K": [-0.06, 0.0, 0.1, 0.28], "600 K": [-0.2, -0.08, 0.06, 0.26], "900 K": [-0.37, -0.19, 0.0, 0.24]}, "conductivity_mass_in_electron_masses": {"300 K": [0.61, 0.62, 0.76, 1.1], "600 K": [0.77, 0.78, 0.86, 1.0], "900 K": [0.88, 0.89, 0.92, 0.99]}, "seebeck_mass_in_electron_masses": {"300 K": [0.62, 0.63, 0.77, 2.6], "600 K": [0.94, 0.97, 1.2, 2.5], "900 K": [1.5, 1.5, 1.7, 2.4]}, "highest_power_factor_over_relaxation_time_1e10_W_per_m_K2_s": {"300 K": 15, "600 K": 48, "900 K": 82}, "doping_at_that_power_factor_per_cm3": {"300 K": 1e+21, "600 K": 1e+21, "900 K": 1e+21}, "seebeck_coefficient_at_that_power_factor_microvolt_per_K": {"300 K": -75, "600 K": -132, "900 K": -170}, "with_a_coefficient_of_at_least_100_microvolt_per_K": {"highest_power_factor_over_relaxation_time_1e10_W_per_m_K2_s": {"300 K": 3.7}, "doping_at_that_power_factor_per_cm3": {"300 K": 1e+20}, "seebeck_coefficient_at_that_power_factor_microvolt_per_K": {"300 K": -101}}, "gap_of_these_bands_eV": 1.0}, "ground_state": {"method": "r²SCAN+rVV10", "program": "dft", "energy_above_hull_meV_per_atom": 3, "magnetic_order": "none"}, "notes_on_the_results": {"notes": ["The undoped crystal's own electrons and holes change the coefficient by 10 μV/K or more up to 10¹⁸ per cm³ at 900 K, and the second set's often at heavier doping and lower temperature too. Those values hang on the gap, and on giving electrons and holes the same relaxation time. r²SCAN usually makes a gap too narrow. HSE06 gives these bands a gap of 1.44 eV.", "The bands have a gap of 1.00 eV, against a gap of 1.06 eV without spin–orbit coupling.", "Within 0.3 eV of their bottom, the conduction bands have minima at A (one valley) and at A (one valley, shared by 2 bands, 0.21 eV higher). Valleys with a barrier of under 15 meV between them count as one.", "The undoped values hang on the gap, and the coefficient above all on the assumption that electrons and holes have the same relaxation time. At 600 and 900 K the two sets disagree even in its sign, so the bands alone don't settle it. At 600 K they hold only for a perfect crystal, since a real one's defects can outnumber so few carriers. At 300 K the gap is too wide for the sums to give them.", "The highest power factor is sought among the dopings of 10¹⁷ to 10²¹ per cm³ that give the coefficient the carriers' own sign, and leave the Fermi level within 0.5 eV of the gap. At 300, 600 and 900 K it is still rising at one of those limits. At 300 K its coefficient is under 100 μV/K in size, so the carriers' own conduction of heat would leave a poor thermoelectric.", "The remaining notes are on the crystal's structure and ground state.", "At its size, the gap in r²SCAN+rVV10 is typically 20 to 40% too narrow, by our tests, and can be under half the real one."]}, "run_times": {"this_property": ["r²SCAN single point, 2 runs (12 atoms): 13 s (48 k-points) and 13 s (175 k-points) on 4 vCPUs (AMD EPYC).", "r²SCAN single point with band energies, 2 runs (12 atoms, 48 k-points): 14 s (bands at 26 k-points) and 22 s (bands at 56 k-points) on 4 vCPUs (AMD EPYC).", "r²SCAN+SOC single point with band energies, 3 runs (12 atoms, 48 k-points): from 20 s (bands at 26 k-points) to 31 s (bands at 77 k-points) on 16 vCPUs (AMD EPYC), summing to 79 s.", "BoltzTraP2, band interpolation and Boltzmann transport (12 atoms, 9 bands, 133 irreducible k-points): 3 s on 4 vCPUs (Intel Xeon).", "BoltzTraP2, band interpolation and search for valleys (12 atoms, 9 bands, 133 irreducible k-points): 2 s on 4 vCPUs (Intel Xeon).", "Together these used 26 vCPU-minutes."]}}